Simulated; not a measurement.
{"formula": "LaCuOS", "space_group": "P4/nmm", "property": "point defect", "of": {"defect": "S vacancy"}, "method": {"name": "DD-RSH-CAM supercell at one k-point, with the atoms held where r²SCAN left them after a search in PBEsol, and corrected for its size", "program": "VASP 6.6.1, with our DFT code for the band gap and the permittivities, and pydefect 0.10.1 for the correction", "known_error": "Seven anion vacancies' levels were 0.2 eV from measured ones on average."}, "notes": ["Charges from +2 to −2 were calculated, in a supercell of 64 atoms whose images lie 11.3 Å apart. There, at one mean-value k-point, away from Γ, VASP relaxed twelve defect structures with PBEsol, and then, with r²SCAN, the best at each charge that the defect held. A relaxation stops, often at its first step in the second functional, once it is predicted to gain under 4 meV more in the first or 8 meV in the second, and that gain is counted. One that runs out of steps may have up to 50 meV left. The size correction (after Kumagai and Oba) uses a static permittivity of 17 to 23 by axis.", "Only the nearest neighbours are listed, so longer bonds may be left out.", "The remaining notes are on the crystal's structure and ground state.", "r²SCAN puts Cu's and Ag's filled d levels too high, so such a compound's gap is typically 0.6 to 1.1 eV too narrow, and can close."], "caution": "Some of these results are doubtful; see the notes after them.", "structure": {"origin_choice": 2, "cell": {"a": 3.98, "c": 8.536}, "sites": [["La", "2c", 0.25, 0.25, 0.3515], ["Cu", "2a", 0.75, 0.25, 0], ["O", "2b", 0.75, 0.25, 0.5], ["S", "2c", 0.25, 0.25, 0.8419]], "relaxed_in": "r²SCAN", "starting_structure": "a measured one from the Crystallography Open Database"}, "values": {"host_band_gap_eV": 3.54, "stable_charges": [2, 1, 0, -1, -2], "transition_levels": [{"charges": "+2/+1", "above_valence_band_eV": 1.1, "below_conduction_band_eV": 2.45}, {"charges": "+1/0", "above_valence_band_eV": 1.13, "below_conduction_band_eV": 2.42}, {"charges": "0/-1", "above_valence_band_eV": 3.09, "below_conduction_band_eV": 0.46}, {"charges": "-1/-2", "above_valence_band_eV": 3.13, "below_conduction_band_eV": 0.41}]}, "ground_state": {"method": "r²SCAN", "program": "our DFT code", "energy_above_hull_meV_per_atom": 0, "magnetic_order": "none"}, "notes_on_the_results": {"notes": ["VASP then ran DD-RSH-CAM on five of the defect's structures and on the perfect cell, with the atoms held. Those are the states that were stable in r²SCAN or might become so, and the hybrid hasn't tested any other charge. The valence-band top is the perfect cell's highest level, moved by r²SCAN's step from its k-point to the true top, and the gap of 3.5 eV is DD-RSH-CAM's by our DFT code. DD-RSH-CAM's share of exact exchange falls from 100% at short range to 15% at long range, which is the inverse of the crystal's electronic permittivity, and is half way between at 0.3 Å. In our tests DD-RSH-CAM gives Cu₂O its measured gap, but makes those of CuCl, CuBr and CuI 0.5 to 0.8 eV too wide.", "As the Fermi level rises through the gap, the defect's charge goes from +2 to +1, then 0, then −1, then −2. (+2/+1) lies 1.10 eV above the valence-band top and 2.45 eV below the conduction-band bottom. (+1/0) lies 1.13 eV above the valence-band top and 2.42 eV below the conduction-band bottom. (0/−1) lies 3.09 eV above the valence-band top and 0.46 eV below the conduction-band bottom. (−1/−2) lies 3.13 eV above the valence-band top and 0.41 eV below the conduction-band bottom.", "Counting from the valence-band top, the study from r²SCAN's energies, in HSE06's gap of 2.9 eV, has (+2/0) at 0.68 eV; (0/−2) at 2.52 eV. That puts (+2/0) 2.21 eV and (0/−2) 0.37 eV below HSE06's conduction-band bottom.", "At a charge of +2, its 4 nearest Cu (at first 2.40 Å away) move about 0.5 Å outwards. At a charge of +1, with one unpaired electron and 64% of the atoms' spin on four Cu and four S, its 4 nearest Cu (at first 2.40 Å away) move about 0.05 Å inwards. At a charge of 0, its 4 nearest Cu (at first 2.40 Å away) move by up to 0.5 Å inwards. At a charge of −1, with one unpaired electron and 47% of the atoms' spin on four Cu, its 4 nearest Cu (at first 2.40 Å away) move by up to 0.9 Å inwards. At a charge of −2, one Cu atom nearby moves 1.2 Å towards the site, and then has 3 Cu at 2.34 to 2.41 Å, 1 S at 2.64 Å and 2 La at 3.12 Å, while one other Cu atom moves 1.1 Å towards the site.", "Much of the conduction-band bottom lies on La, whose 4f levels r²SCAN misplaces, so the defect's levels are less sure than usual.", "The charges +1 and −1 are stable by 0.02 eV at most, which is within this method's error, so they may not all be stable."]}, "run_times": {"this_property": ["Our DFT code, r²SCAN DFPT permittivity and Born charges with their ground state (8 atoms, 100 k-points, further k-points of its own for the field's response): 58 s on 4 vCPUs (Intel Xeon).", "Our DFT code, RPA@r²SCAN dielectric matrix at one q-point with its ground state (8 atoms, 4 k-points, 1,213 empty bands, 150 eV screening cutoff): 17 s on 16 vCPUs (Intel Xeon).", "Our DFT code, DD-RSH-CAM single point (8 atoms, 64 k-points): 32 s on 16 vCPUs (Intel Xeon).", "Our DFT code, r²SCAN single point (8 atoms, 64 k-points): 6 s on 4 vCPUs (AMD EPYC).", "Our DFT code, HSE06 single point (8 atoms, 64 k-points): 16 s on 16 vCPUs (AMD EPYC).", "Our DFT code, r²SCAN single point with band energies (8 atoms, 128 k-points, bands at 4 k-points): 6 s on 4 vCPUs (AMD EPYC).", "Our DFT code, r²SCAN DFPT Γ-point phonons, permittivity and Born charges with their ground state (8 atoms, 100 k-points, further k-points of its own for the field's response): 33 s on 16 vCPUs (AMD EPYC).", "pydefect, finite-size charge corrections, 17 runs: 2 to 3 s each on 4 vCPUs, summing to 37 s.", "Its runs, timed or not, include those on the perfect crystal, and the semilocal search for the defect's structures."]}}